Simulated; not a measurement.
{"formula": "Tl2TiW3O12", "space_group": "R-3m", "property": "Bader charges", "method": {"name": "r²SCAN, with Bader's analysis of the density", "program": "our DFT code", "known_error": "In our tests on over 100 crystals, our DFT code's and VASP's mean charges of an element differed by 0.01 e in the median, and by about 0.3 e at most, in perchlorates, where our DFT code's match a calculation with all the electrons."}, "notes": ["A Bader charge is not an oxidation state: in a salt it's usually smaller, and in an alloy it also counts how the atoms share the space.", "Our own script averages the atoms' charges, and gives any maximum of the density on a bond between two like atoms of a non-metal or metalloid to those atoms.", "The values leave out spin–orbit coupling.", "The remaining notes are on the crystal's structure and ground state.", "The gap in r²SCAN is typically 20 to 30% too narrow, by our tests.", "With spin–orbit coupling a gap in r²SCAN is usually too narrow, so it needn't be nearer the real one than the gap without."], "caution": "The crystal's structure or ground state is in some doubt; see the notes after the results.", "structure": {"cell": {"a": 7.262, "c": 17.625}, "sites": [["Tl", "6c", 0, 0, 0.3502], ["Ti", "3a", 0, 0, 0], ["W", "9d", 0.5, 0, 0.5], ["O", "18h", 0.1227, 0.8773, 0.1884], ["O", "18h", 0.1255, 0.8745, 0.9356]], "relaxed_in": "r²SCAN", "starting_structure": "a calculated one from the Alexandria database"}, "values": {"mean_charges_e": {"Tl": 0.88, "Ti": 2.4, "W": 3.19, "O": -1.14}, "mean_basin_volumes_Å3": {"Tl": 32.9, "Ti": 6.8, "W": 8.5, "O": 14.1}}, "ground_state": {"method": "r²SCAN", "program": "our DFT code", "energy_above_hull_meV_per_atom": 26, "magnetic_order": "none"}, "notes_on_the_results": {"notes": ["The remaining notes are on the crystal's structure and ground state.", "The crystal lies 26 meV per atom above another structure of this formula, one built by analogy with a form of Tl₂TiTe₃O₁₂, in space group C2."]}, "run_times": {"this_property": ["Our DFT code, r²SCAN single point with Bader charges (18 atoms, 5×5×5 k-mesh): 30 s on 4 vCPUs (Intel Xeon)."]}}